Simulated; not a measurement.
{"material": "amorphous Sb₄₄Te₅₆", "family": "selector and phase-change alloys", "design": {"base": "Sb", "second": "Te", "second_percent": 56, "third": null, "third_percent": 0, "fourth": null, "fourth_percent": 0}, "nominal_atomic_percent": {"Sb": 44.0, "Te": 56.0}, "method": "One cell of this glass, which learned potentials quenched from the melt and DFT then relaxed. One cell's values scatter about the glass's. The melts were cooled under a load, which was chosen to bring six trial glasses near their measured densities. So fast a quench leaves more disorder than a real glass has, and the composition may really crystallise or unmix. The cells were relaxed in r²SCAN+rVV10 at one k-point, without spin, first by VASP and then more tightly by our DFT code, which moved this cell's atoms by up to 0.47 Å. The density, the neighbours, the spectrum and HSE06's levels are our DFT code's, of the cells as it left them. The moduli, the formation energy and any dielectric constant are VASP's, of the cells as VASP had left them. A cell counts as relaxed if no force is over 0.15 eV/Å. A learned potential proposes how the ions follow a strain or a field, and directions in which it slides are pinned. That can leave one cell's modulus a fifth too high. The moduli are Voigt's averages, an upper bound. Neighbours are counted within 0.4 Å of the sum of their covalent radii but not across four-membered rings, and their means are over the atoms. The mean bond length averages each kind of bond's median. The formation energy is from the elements' crystals and molecules, whose runs had their own cutoff and k-meshes, with no correction. The electrons' responses are plain r²SCAN's. The spectrum is our DFT code's, of independent electrons on a 2×2×2 mesh, with the empty bands raised by HSE06's shift. Tauc's line is fitted where α is 100,000 to 400,000 per cm. The index is at 1550 nm, from that spectrum alone. The index leaves out the defects' absorption, below the Tauc gap or under 0.25 eV in r²SCAN. A nearly gapless cell's index can be a fifth from the others'. In plain r²SCAN this cell's gap is 0.68 eV at Γ, but 0.46 eV on the spectrum's mesh, so a gap at Γ overstates its band gap.", "check_against_measurements": {"summary": "Against measurements on chalcogenide films and glasses, this method's mean error, and its root-mean-square error in a change, were: density 3% low and 4% (32 cases, and 1 with no value); Young's modulus 14% low and 20% (32 cases); index 7% high and 11% (18 cases); dielectric constant κ 4% high and 24% (8 cases, and 2 with no value); Tauc gap 22% low and 29% (27 cases). Over amorphous materials of all sorts, they were 1% high and 2% for 50 bond lengths, and 1% high and 13% for 53 coordination numbers. Between like materials the Tauc gap did no better than predicting no change. There were too few cases to judge dielectric constant κ. No formation energy or thermal conductivity was compared. The check didn't have our DFT code's relaxation, spectra and levels, so the errors with those are untested.", "properties": {"density": {"bar": "met", "least_change_taken_as_resolved": "10%"}, "Young's modulus": {"bar": "missed, with an error in a change of 20%, against a bar of 13% and 44% for predicting no change", "least_change_taken_as_resolved": "22%"}, "refractive index": {"bar": "missed, with an error in a change of 11%, against a bar of 3.5% and 22% for predicting no change", "least_change_taken_as_resolved": "13%"}, "mean bond length": {"bar": "missed, with an error in a change of 2.7% among films, against a bar of 2% and 22% for predicting no change", "least_change_taken_as_resolved": "4%"}, "mean coordination number": {"bar": "missed, with an error in a change of 13% (15% among films), against a bar of 10% and 69% for predicting no change", "least_change_taken_as_resolved": "17%"}}, "failed": {"Tauc gap, between like materials": "an error in a change of 29%, against a bar of 9% and 24% for predicting no change"}}, "atoms_in_the_cell": {"Sb": 44, "Te": 56}, "density_g_per_cm3": 5.84, "youngs_modulus_gpa": null, "mean_coordination": 2.66, "mean_bond_length_angstrom": 2.901, "formation_energy_ev_per_atom": 0.009, "refractive_index": 5.217, "tauc_gap_ev": 0.663, "bulk_modulus_gpa": null, "shear_modulus_gpa": null, "hse06_gap_between_levels_at_gamma_ev": 0.899, "failures": ["It gave no response to a field. As VASP had left it, its electrons didn't converge along every axis, and its response is left out."], "structure_from_the_learned_potential": {"cubic_cell_side_angstrom": 15.014, "positions_angstrom": {"Sb": [[11.127, 9.59, 4.529], [3.442, 3.266, 6.188], [13.891, 6.623, 4.052], [1.065, 8.661, 5.363], [3.946, 4.657, 14.365], [7.902, 7.1, 14.183], [6.863, 10.452, 12.631], [0.01, 13.403, 5.062], [10.9, 14.713, 13.199], [9.17, 3.046, 7.082], [2.243, 6.437, 8.49], [9.807, 13.211, 6.047], [13.028, 3.279, 14.577], [9.405, 10.681, 11.238], [1.733, 1.366, 12.978], [12.503, 7.488, 0.652], [0.555, 3.313, 11.105], [2.275, 4.611, 3.799], [12.586, 7.551, 10.906], [7.764, 11.544, 8.951], [3.623, 7.955, 13.427], [8.71, 7.322, 6.767], [12.191, 11.78, 0.002], [1.208, 13.167, 1.279], [0.941, 9.585, 10.733], [11.786, 3.952, 6.284], [14.793, 8.746, 14.367], [2.696, 10.501, 6.929], [8.27, 10.79, 1.788], [4.677, 5.72, 7.064], [11.083, 3.644, 10.715], [0.846, 2.377, 2.401], [8.804, 3.011, 14.45], [3.127, 1.423, 9.129], [6.431, 6.349, 2.852], [15.012, 12.686, 11.801], [3.63, 14.849, 4.246], [5.997, 4.766, 9.621], [6.431, 14.519, 13.509], [5.526, 9.896, 5.414], [8.766, 14.572, 1.965], [6.594, 0.44, 7.036], [3.364, 8.949, 9.303], [13.151, 11.763, 8.002]], "Te": [[0.104, 4.869, 5.85], [0.364, 1.947, 8.675], [3.88, 7.318, 4.768], [14.321, 14.168, 14.117], [8.882, 1.347, 12.029], [6.982, 4.708, 12.974], [13.82, 10.545, 5.235], [1.358, 6.797, 1.327], [5.853, 7.987, 11.551], [11.35, 1.753, 8.617], [8.913, 5.266, 8.872], [10.452, 9.361, 14.939], [13.957, 14.228, 2.577], [13.855, 8.796, 8.685], [12.913, 5.266, 9.29], [2.087, 9.184, 2.691], [6.4, 2.014, 9.506], [4.409, 2.287, 12.896], [4.939, 12.687, 0.089], [8.731, 12.897, 14.178], [0.563, 7.063, 11.974], [10.464, 12.155, 2.987], [6.812, 1.379, 0.73], [4.025, 14.276, 7.476], [2.668, 14.411, 11.147], [9.651, 7.989, 10.596], [10.334, 10.383, 7.118], [5.694, 2.238, 4.896], [7.475, 5.138, 5.378], [3.169, 4.816, 10.655], [11.099, 1.041, 0.726], [13.314, 4.361, 2.438], [1.068, 4.018, 14.75], [9.187, 14.009, 8.8], [11.457, 2.584, 3.776], [2.69, 10.563, 13.201], [2.953, 0.602, 1.437], [11.596, 5.552, 13.645], [8.856, 5.666, 1.51], [14.159, 10.549, 1.649], [11.205, 6.551, 5.007], [9.05, 0.814, 4.58], [1.213, 1.063, 5.188], [12.597, 14.279, 6.446], [4.781, 4.031, 1.996], [7.997, 8.895, 3.982], [1.005, 12.428, 8.183], [5.741, 12.305, 10.838], [2.57, 12.192, 3.85], [13.134, 10.522, 12.616], [6.301, 8.649, 7.854], [12.894, 13.675, 10.296], [6.211, 12.857, 2.706], [12.964, 1.889, 12.035], [5.649, 8.289, 0.564], [6.826, 12.563, 5.785]]}}, "structure_relaxed_by_dft": {"cubic_cell_side_angstrom": 15.262, "positions_angstrom": {"Sb": [[11.504, 9.8, 4.55], [3.359, 3.223, 6.383], [14.109, 6.525, 4.243], [1.459, 8.471, 5.591], [3.678, 4.744, 14.802], [8.116, 7.063, 14.06], [7.196, 10.772, 12.854], [15.242, 13.434, 5.183], [11.312, 15.054, 13.223], [9.082, 3.199, 7.178], [2.085, 6.356, 8.702], [10.103, 13.547, 6.096], [12.953, 3.419, 14.722], [9.838, 11.015, 11.634], [1.632, 1.435, 13.273], [13.755, 7.856, 0.796], [0.591, 3.426, 11.33], [2.12, 4.51, 4.086], [12.841, 7.673, 11.222], [8.256, 11.837, 9.332], [4.144, 8.184, 13.179], [8.683, 7.345, 6.505], [12.158, 11.73, 0.257], [1.357, 13.435, 1.356], [1.059, 9.901, 10.682], [11.713, 4.005, 6.408], [0.247, 9.326, 14.328], [2.931, 10.497, 7.037], [8.441, 10.961, 1.547], [4.524, 5.682, 7.323], [11.182, 3.773, 10.91], [0.694, 2.281, 2.733], [8.959, 2.963, 14.439], [3.16, 1.275, 9.459], [6.486, 6.365, 2.659], [14.773, 12.987, 12.039], [3.623, 15.007, 4.434], [6.212, 4.907, 10.012], [6.587, 14.834, 13.678], [6.1, 10.224, 5.307], [8.686, 14.867, 1.97], [6.54, 0.422, 7.201], [3.373, 8.857, 9.38], [13.322, 11.602, 8.039]], "Te": [[15.253, 4.767, 6.106], [0.402, 1.966, 8.987], [4.048, 7.301, 5.064], [14.445, 14.5, 14.368], [9.125, 1.223, 12.048], [6.83, 4.708, 13.002], [14.142, 10.534, 5.505], [1.209, 7.046, 1.49], [6.475, 8.343, 11.518], [11.45, 1.977, 8.5], [8.949, 5.566, 8.866], [10.422, 9.469, 0.048], [14.19, 14.101, 2.642], [14.207, 8.735, 8.954], [13.093, 5.377, 9.596], [2.047, 9.338, 2.925], [6.502, 2.158, 9.681], [4.287, 2.42, 13.3], [4.968, 13.147, 0.037], [8.874, 13.299, 14.493], [0.755, 7.455, 12.285], [10.456, 12.461, 2.869], [6.886, 1.525, 0.569], [4.029, 14.413, 7.74], [2.614, 14.653, 11.482], [10.094, 8.409, 10.571], [10.496, 10.659, 7.066], [5.607, 2.168, 5.027], [7.423, 5.165, 5.224], [3.142, 4.817, 10.887], [11.18, 1.404, 0.572], [13.277, 4.441, 2.555], [1.02, 3.958, 0.036], [9.414, 14.348, 8.798], [11.504, 2.547, 3.995], [3.256, 10.768, 13.002], [2.891, 0.677, 1.707], [11.344, 5.429, 13.61], [8.837, 5.608, 1.264], [14.077, 10.471, 1.929], [11.76, 7.141, 5.722], [9.053, 0.888, 4.718], [1.155, 0.848, 5.394], [13.013, 14.335, 6.769], [4.717, 4.099, 2.106], [8.307, 9.01, 3.795], [1.095, 12.238, 8.304], [6.123, 12.647, 11.038], [2.669, 12.344, 3.763], [13.302, 10.609, 12.975], [6.621, 8.943, 7.738], [12.49, 13.813, 10.626], [6.207, 13.386, 2.628], [13.078, 1.969, 12.183], [5.958, 8.329, 0.235], [7.098, 12.941, 5.711]]}}, "structure_as_vasp_had_left_it": {"cubic_cell_side_angstrom": 15.253, "positions_angstrom": {"Sb": [[11.548, 9.808, 4.582], [3.346, 3.153, 6.329], [14.098, 6.506, 4.233], [1.398, 8.485, 5.608], [3.711, 4.762, 14.74], [8.097, 7.138, 14.122], [7.164, 10.8, 12.839], [0.034, 13.341, 5.141], [11.115, 15.07, 13.327], [9.086, 3.18, 7.16], [2.056, 6.376, 8.669], [10.111, 13.5, 6.115], [12.964, 3.347, 14.681], [9.802, 10.991, 11.597], [1.664, 1.461, 13.247], [13.703, 7.797, 0.821], [0.543, 3.413, 11.297], [2.115, 4.505, 4.042], [12.821, 7.673, 11.25], [8.226, 11.817, 9.283], [4.087, 8.228, 13.292], [8.702, 7.348, 6.54], [12.192, 11.74, 0.218], [1.311, 13.437, 1.244], [1.035, 9.879, 10.696], [11.728, 3.993, 6.401], [0.23, 9.264, 14.357], [2.912, 10.51, 7.037], [8.465, 10.928, 1.593], [4.482, 5.642, 7.274], [11.185, 3.76, 10.912], [0.684, 2.266, 2.697], [8.842, 3.112, 14.524], [3.154, 1.301, 9.394], [6.469, 6.412, 2.711], [15.062, 12.957, 12.135], [3.643, 14.96, 4.355], [6.123, 4.911, 9.848], [6.539, 14.879, 13.719], [6.053, 10.182, 5.325], [8.674, 14.846, 2.012], [6.551, 0.383, 7.156], [3.37, 8.866, 9.378], [13.365, 11.764, 8.128]], "Te": [[15.239, 4.73, 6.09], [0.383, 1.956, 8.939], [4.038, 7.328, 5.031], [14.51, 14.587, 14.369], [9.031, 1.343, 12.12], [6.858, 4.783, 13.052], [14.185, 10.5, 5.546], [1.197, 6.994, 1.474], [6.404, 8.32, 11.588], [11.457, 1.958, 8.482], [8.928, 5.544, 8.865], [10.428, 9.5, 15.239], [14.18, 14.042, 2.63], [14.124, 8.804, 8.977], [13.08, 5.39, 9.586], [2.052, 9.284, 2.923], [6.491, 2.174, 9.609], [4.338, 2.444, 13.226], [4.967, 13.111, 0.068], [8.829, 13.301, 14.486], [0.739, 7.414, 12.265], [10.488, 12.45, 2.886], [6.827, 1.522, 0.653], [4.008, 14.411, 7.68], [2.624, 14.646, 11.436], [10.034, 8.346, 10.62], [10.504, 10.657, 7.09], [5.636, 2.148, 4.988], [7.419, 5.166, 5.256], [3.121, 4.817, 10.842], [11.18, 1.305, 0.577], [13.246, 4.432, 2.523], [1.035, 3.957, 15.214], [9.477, 14.312, 8.834], [11.525, 2.517, 3.982], [3.194, 10.814, 13.023], [2.877, 0.666, 1.64], [11.325, 5.366, 13.615], [8.853, 5.652, 1.335], [14.066, 10.438, 1.918], [11.77, 7.139, 5.758], [9.04, 0.883, 4.713], [1.167, 0.828, 5.326], [12.998, 14.347, 6.641], [4.702, 4.137, 2.084], [8.308, 8.974, 3.804], [1.104, 12.291, 8.343], [6.085, 12.641, 10.99], [2.665, 12.309, 3.722], [13.35, 10.628, 12.962], [6.594, 8.914, 7.769], [12.943, 13.791, 10.546], [6.2, 13.319, 2.673], [13.061, 1.904, 12.144], [5.946, 8.425, 0.326], [7.08, 12.894, 5.742]]}}, "notes_on_the_results": {"why_null": "Values of youngs_modulus_gpa, bulk_modulus_gpa and shear_modulus_gpa that aren't known to be sound are left out."}, "run_times": ["melt and quench on a learned NEP in LAMMPS, and an anneal on PET-MAD-S 1.6, 6 runs (100 atoms): 872 to 1,255 s each on 4 vCPUs (AMD EPYC, Intel Xeon).", "r²SCAN+rVV10 relaxation in our DFT code, 6 runs (100 atoms): 90 to 499 s each on 8 vCPUs (AMD EPYC, Intel Xeon).", "r²SCAN optical spectrum and HSE06 levels in our DFT code, 6 runs (100 atoms): 136 to 537 s each on 16 vCPUs (AMD EPYC, Intel Xeon)."]}